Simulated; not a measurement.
{"formula": "Ag3ZnIn", "space_group": "P-1", "property": "plasma frequency and Fermi velocity", "method": {"name": "r²SCAN", "program": "The DFT code and BoltzTraP2 26.3.1", "known_error": "In our tests on 28 metals, its plasma frequencies missed the measured ones by 13% in the median and were mostly too high, most of all in the magnets Fe and FeSn, at 1.7 and 2.6 times the measured."}, "notes": ["The sums over the Fermi surface are at 300 K, without spin–orbit coupling. The plasma frequency is Drude's, unscreened. All electrons are taken to have one mean free path λ, which isn't calculated. Correlations that make electrons heavier are left out."], "caution": "Some of these results are doubtful; see the notes after them.", "values": {"plasma_frequency_eV": 6.7, "rms_fermi_velocity_1e5_m_per_s": 11.8, "resistivity_times_mean_free_path_1e-16_ohm_m2": 13.7, "lowest_plasma_frequency_eV": 6.23, "highest_plasma_frequency_eV": 7.23, "resistivity_times_mean_free_path_along_best_axis_1e-16_ohm_m2": 12.1, "resistivity_times_mean_free_path_along_worst_axis_1e-16_ohm_m2": 15.5}, "structure": {"cell": {"a": 5.481, "b": 6.464, "c": 5.445, "alpha": 107.07, "beta": 85.08, "gamma": 107.05}, "sites": [["Ag", "2i", 0.1831, 0.3855, 0.3687], ["Ag", "2i", 0.1815, 0.8885, 0.3636], ["Ag", "2i", 0.373, 0.7943, 0.7999], ["Zn", "1a", 0, 0, 0], ["Zn", "1c", 0, 0.5, 0], ["In", "2i", 0.395, 0.2851, 0.7736]], "relaxed_in": "r²SCAN", "starting_structure": "a calculated one from the Alexandria database"}, "ground_state": {"method": "r²SCAN", "program": "dft", "energy_above_hull_meV_per_atom": 40, "magnetic_order": "none"}, "notes_on_the_results": {"notes": ["The plasma frequency is 7.23 eV at 14° from b, 6.61 at 25° from c and 6.23 at 22° from [10−1], with a root mean square of 6.70. On their own k-mesh, these sums have 0.22 states per eV and atom at the Fermi level.", "The resistivity times λ is 12.1 × 10⁻¹⁶ Ω m² at 14° from the normal to the ac plane, 14.0 at 17° from the normal to the ab plane and 15.5 at 16° from a, with a harmonic mean of 13.7.", "A check of the slopes at some points suggests that the interpolation makes the plasma frequency about 3% too low.", "The remaining notes are on the crystal's structure and ground state.", "The crystal's relaxation moved far from the starting structure."]}, "run_times": {"this_property": ["r²SCAN single point with band energies, 27 runs (10 atoms, 245 k-points): from 10 s (bands at 244 k-points) to 88 s (bands at 1,021 k-points) on 16 vCPUs, summing to 14 min.", "BoltzTraP2, band interpolation and Boltzmann transport, 3 runs (10 atoms): from 18 s (6 bands, 580 irreducible k-points) to 29 s (5 bands, 1,735 irreducible k-points) on 4 vCPUs (AMD EPYC), summing to 66 s.", "BoltzTraP2, band interpolation and Boltzmann transport, 2 runs (10 atoms): 57 s (5 bands, 5,101 irreducible k-points) and 8.9 min (6 bands, 14,282 irreducible k-points) on 32 vCPUs (Intel Xeon).", "Together these used 9.1 vCPU-hours."]}}